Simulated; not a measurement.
{"material": "amorphous Fe₈₃P₁₀C₇", "nominal_atomic_percent": {"C": 7.0, "Fe": 83.0, "P": 10.0}, "how_its_cells_were_made": "The learned potential PET-OMat-S 1.0 cooled 4 melts of about 100 atoms (starting temperature 2400 to 2700 K) at 66 to 73 K/ps, with its pressure corrected to DFT's, to 45% of their starting temperature, and then to 300 K in a few ps. VASP, in r²SCAN at one k-point, with collinear spin from a ferromagnetic start, then relaxed each glass's atoms and volume at 0 K. So fast a quench leaves more disorder than a real glass has, and the composition may really crystallise or unmix.", "cell": "Number 3 of 4. One cell's values scatter about the glass's.", "atoms_in_the_cell": {"C": 7, "Fe": 83, "P": 10}, "structure": {"method": "A learned potential's quench, relaxed in r²SCAN by VASP.", "cubic_cell_side_angstrom": 10.498, "positions_angstrom": {"C": [[8.77, 8.07, 8.34], [5.75, 8.02, 9.57], [2.77, 7.01, 0.09], [0.6, 10.14, 0.48], [4.53, 6.79, 3.51], [9.33, 8.73, 2.86], [0.62, 10.18, 6.65]], "Fe": [[5.32, 8.58, 3.49], [1.57, 8.58, 0.94], [4.48, 1.08, 2.41], [4.57, 6.52, 9.95], [0.36, 3.39, 6.83], [6.71, 10.39, 1.53], [2.44, 7.64, 6.62], [10.19, 9.05, 9.54], [2.07, 0.01, 9.76], [8.88, 1.91, 4.66], [1.3, 3.42, 0.73], [2.22, 5.48, 5.62], [9.35, 10.29, 5.87], [8.45, 4.34, 5.6], [5.51, 0.39, 4.51], [5.32, 0.04, 6.97], [7.16, 6.19, 0.02], [6.5, 1.81, 8.27], [0.46, 2.22, 2.92], [8.0, 9.82, 7.83], [5.56, 6.07, 1.99], [6.0, 1.9, 0.27], [10.45, 0.67, 8.14], [6.68, 4.55, 8.05], [5.4, 4.31, 10.17], [7.82, 8.56, 10.19], [3.38, 7.32, 1.91], [0.01, 3.9, 9.35], [8.73, 2.22, 7.31], [2.21, 3.24, 4.84], [7.87, 10.11, 3.74], [1.86, 2.16, 8.56], [3.49, 2.46, 0.19], [10.41, 8.44, 7.24], [8.64, 1.33, 2.1], [0.61, 7.68, 2.99], [9.46, 5.91, 3.93], [2.42, 10.09, 7.35], [6.36, 2.78, 5.99], [3.9, 5.86, 7.7], [8.69, 6.69, 6.67], [0.76, 1.35, 5.58], [9.23, 8.25, 4.7], [7.19, 6.84, 4.42], [0.86, 5.79, 7.74], [1.03, 6.12, 0.36], [3.84, 9.37, 5.4], [7.53, 8.08, 2.33], [1.23, 9.21, 5.12], [2.02, 0.68, 1.62], [6.54, 4.39, 3.93], [9.51, 7.38, 1.14], [4.69, 6.91, 5.5], [7.24, 3.85, 1.31], [6.69, 2.05, 3.15], [8.22, 0.72, 9.92], [6.62, 8.76, 5.83], [6.05, 9.97, 9.4], [9.32, 6.4, 9.2], [9.5, 5.1, 0.91], [3.24, 5.01, 1.12], [10.44, 10.41, 3.48], [5.01, 3.55, 2.01], [8.92, 3.73, 3.01], [6.81, 7.31, 8.07], [3.67, 1.7, 6.36], [1.88, 7.61, 8.92], [2.76, 2.93, 2.55], [5.57, 8.37, 0.98], [3.73, 5.02, 3.63], [3.7, 8.75, 9.99], [1.21, 5.14, 2.83], [2.69, 0.84, 4.11], [9.38, 9.78, 1.31], [4.47, 4.31, 5.92], [2.58, 4.69, 9.4], [8.01, 3.38, 9.57], [4.55, 8.33, 7.74], [2.7, 7.32, 4.2], [4.54, 2.66, 4.23], [4.12, 0.84, 8.83], [0.04, 1.33, 10.45], [4.43, 3.19, 8.27]], "P": [[9.08, 4.59, 7.77], [7.31, 0.68, 6.02], [2.55, 3.87, 7.16], [4.37, 0.13, 0.46], [2.44, 9.28, 3.04], [6.45, 5.57, 6.1], [9.42, 2.94, 0.84], [7.83, 5.81, 2.33], [0.46, 6.98, 5.45], [0.02, 3.77, 4.61]]}}, "density": {"method": "The volume that VASP's r²SCAN gave after the learned potential's quench.", "known_error": "Against 31 measured amorphous metals it was 3% high on average, and its root-mean-square error in a change was 9%.", "g_per_cm3": 7.22}}